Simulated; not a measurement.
{"series": "A free film of a compound in the phase monoclinic (P2₁/c) with (001) faces, 6 layers of cations thick, in a 2×1 cell, at its crystal's own lattice, bare", "what_changes": "the compound", "about": "These values are gathered from the members' own records, and the series may have further members that aren't given here. A pair of members is compared in the methods that have both. The methods disagree on it if two put it in opposite orders, each by more than any stated margin, and it's otherwise too close to tell if one is within that margin. Signs are counted likewise. A percentage is null where the mean size is within the margin. Agreement between methods doesn't show that they're right.", "quantities": [{"quantity": "the mean surface energy of its two faces, in J/m²", "methods_and_checks": ["Single points, in VASP unless another code is named, on r²SCAN+rVV10 structures that the learned potential PET-MAD searched, at 0 K with static nuclei. One-shot HSE06 is HSE06's energy and levels on r²SCAN+rVV10's orbitals, without self-consistency. r²SCAN+rVV10's bare surface energies, as means over Wulff shapes, against 17 measured on oxides, nearly all by calorimetry on powders: 28% off on average (our mark is 25%), and 7 are too large in size; the changes between them are 79% off (mark 50%), and 37 of 49 go the right way. This missed our marks. The measurements disagree too: monoclinic ZrO2 has 3.45 J/m² by its heat of solution (Radha et al., 2009), and 1.93 by that of adsorbing water (Drazin and Castro, 2015). r²SCAN+rVV10's shifts of the outer atoms, against 18 from diffraction on TiO2, Al2O3, MgO and ZnO: 64% off on average (our mark is 40%), and 12 are too large in size; 16 of 18 have the right sign. This missed our marks. A search with twice the effort, from another seed, found a lower form, by over 0.02 J/m², in 0 of 40 bare films that keep their phase. The largest gain was 0.00 J/m², or 0% of their mean surface energy. The records give the forms so found, but a film with no such start may have missed as much."], "members": [{"member": "HfO2", "r²SCAN+rVV10": 2.033, "r²SCAN": 1.767, "PBEsol": 1.699, "LDA": 1.988, "one-shot HSE06": 1.616, "HSE06": 1.612}, {"member": "ZrO2", "r²SCAN+rVV10": 1.809, "r²SCAN": 1.565, "PBEsol": 1.493, "LDA": 1.777, "one-shot HSE06": 1.436, "HSE06": 1.435}, {"member": "Hf0.5Zr0.5O2", "r²SCAN+rVV10": 1.922, "r²SCAN": 1.666, "PBEsol": 1.602, "LDA": 1.892, "one-shot HSE06": 1.529, "HSE06": 1.527}], "agreement": {"margin": 0.02, "all methods": {"on_each_member's_sign": {"agree": 3, "disagree": 0}, "on_each_pair's_order": {"agree": 3, "disagree": 0}}, "r²SCAN against r²SCAN+rVV10": {"on_each_member's_sign": {"agree": 3, "disagree": 0}, "on_each_pair's_order": {"agree": 3, "disagree": 0}, "mean_difference": -0.255, "mean_absolute_difference_as_percent_of_the_mean_size": 13.3, "mean_absolute_difference_in_changes_between_members_as_percent_of_their_mean_size": 9.8}, "PBEsol against r²SCAN+rVV10": {"on_each_member's_sign": {"agree": 3, "disagree": 0}, "on_each_pair's_order": {"agree": 3, "disagree": 0}, "mean_difference": -0.323, "mean_absolute_difference_as_percent_of_the_mean_size": 16.8, "mean_absolute_difference_in_changes_between_members_as_percent_of_their_mean_size": 8.0}, "LDA against r²SCAN+rVV10": {"on_each_member's_sign": {"agree": 3, "disagree": 0}, "on_each_pair's_order": {"agree": 3, "disagree": 0}, "mean_difference": -0.0357, "mean_absolute_difference_as_percent_of_the_mean_size": 1.9, "mean_absolute_difference_in_changes_between_members_as_percent_of_their_mean_size": 6.7}, "one-shot HSE06 against r²SCAN+rVV10": {"on_each_member's_sign": {"agree": 3, "disagree": 0}, "on_each_pair's_order": {"agree": 3, "disagree": 0}, "mean_difference": -0.394, "mean_absolute_difference_as_percent_of_the_mean_size": 20.5, "mean_absolute_difference_in_changes_between_members_as_percent_of_their_mean_size": 19.6}, "HSE06 against r²SCAN+rVV10": {"on_each_member's_sign": {"agree": 3, "disagree": 0}, "on_each_pair's_order": {"agree": 3, "disagree": 0}, "mean_difference": -0.397, "mean_absolute_difference_as_percent_of_the_mean_size": 20.6, "mean_absolute_difference_in_changes_between_members_as_percent_of_their_mean_size": 21.0}}}, {"quantity": "the film's energy over the compound's usual crystal, in meV per cation", "methods_and_checks": ["Single points, in VASP unless another code is named, on r²SCAN+rVV10 structures that the learned potential PET-MAD searched, at 0 K with static nuclei. One-shot HSE06 is HSE06's energy and levels on r²SCAN+rVV10's orbitals, without self-consistency. r²SCAN+rVV10's bare surface energies, as means over Wulff shapes, against 17 measured on oxides, nearly all by calorimetry on powders: 28% off on average (our mark is 25%), and 7 are too large in size; the changes between them are 79% off (mark 50%), and 37 of 49 go the right way. This missed our marks. The measurements disagree too: monoclinic ZrO2 has 3.45 J/m² by its heat of solution (Radha et al., 2009), and 1.93 by that of adsorbing water (Drazin and Castro, 2015). r²SCAN+rVV10's shifts of the outer atoms, against 18 from diffraction on TiO2, Al2O3, MgO and ZnO: 64% off on average (our mark is 40%), and 12 are too large in size; 16 of 18 have the right sign. This missed our marks. A search with twice the effort, from another seed, found a lower form, by over 0.02 J/m², in 0 of 40 bare films that keep their phase. The largest gain was 0.00 J/m², or 0% of their mean surface energy. The records give the forms so found, but a film with no such start may have missed as much."], "members": [{"member": "HfO2", "r²SCAN+rVV10": 557.6, "r²SCAN": 484.6, "PBEsol": 466.0, "LDA": 545.2, "one-shot HSE06": 443.3, "HSE06": 442.0}, {"member": "ZrO2", "r²SCAN+rVV10": 505.1, "r²SCAN": 437.0, "PBEsol": 416.9, "LDA": 496.3, "one-shot HSE06": 401.1, "HSE06": 400.7}, {"member": "Hf0.5Zr0.5O2", "r²SCAN+rVV10": 532.3, "r²SCAN": 461.4, "PBEsol": 443.5, "LDA": 523.8, "one-shot HSE06": 423.4, "HSE06": 422.8}], "agreement": {"margin": 3.0, "all methods": {"on_each_member's_sign": {"agree": 3, "disagree": 0}, "on_each_pair's_order": {"agree": 3, "disagree": 0}}, "r²SCAN against r²SCAN+rVV10": {"on_each_member's_sign": {"agree": 3, "disagree": 0}, "on_each_pair's_order": {"agree": 3, "disagree": 0}, "mean_difference": -70.7, "mean_absolute_difference_as_percent_of_the_mean_size": 13.3, "mean_absolute_difference_in_changes_between_members_as_percent_of_their_mean_size": 9.3}, "PBEsol against r²SCAN+rVV10": {"on_each_member's_sign": {"agree": 3, "disagree": 0}, "on_each_pair's_order": {"agree": 3, "disagree": 0}, "mean_difference": -89.5, "mean_absolute_difference_as_percent_of_the_mean_size": 16.8, "mean_absolute_difference_in_changes_between_members_as_percent_of_their_mean_size": 6.5}, "LDA against r²SCAN+rVV10": {"on_each_member's_sign": {"agree": 3, "disagree": 0}, "on_each_pair's_order": {"agree": 3, "disagree": 0}, "mean_difference": -9.9, "mean_absolute_difference_as_percent_of_the_mean_size": 1.9, "mean_absolute_difference_in_changes_between_members_as_percent_of_their_mean_size": 7.4}, "one-shot HSE06 against r²SCAN+rVV10": {"on_each_member's_sign": {"agree": 3, "disagree": 0}, "on_each_pair's_order": {"agree": 3, "disagree": 0}, "mean_difference": -109.0, "mean_absolute_difference_as_percent_of_the_mean_size": 20.5, "mean_absolute_difference_in_changes_between_members_as_percent_of_their_mean_size": 19.6}, "HSE06 against r²SCAN+rVV10": {"on_each_member's_sign": {"agree": 3, "disagree": 0}, "on_each_pair's_order": {"agree": 3, "disagree": 0}, "mean_difference": -110.0, "mean_absolute_difference_as_percent_of_the_mean_size": 20.7, "mean_absolute_difference_in_changes_between_members_as_percent_of_their_mean_size": 21.3}}}, {"quantity": "the film's gap, in eV", "methods_and_checks": ["Single points, in VASP unless another code is named, on r²SCAN+rVV10 structures that the learned potential PET-MAD searched, at 0 K with static nuclei. One-shot HSE06 is HSE06's energy and levels on r²SCAN+rVV10's orbitals, without self-consistency. The crystals' ionisation energies in HSE06, one-shot or self-consistent, against 9 from photoemission on oxides and GaN: 7% off on average (our mark is 10%), and 3 are too large in size; the changes between them are 71% off (mark 50%), and 24 of 27 go the right way. This missed our marks. A search with twice the effort, from another seed, found a lower form, by over 0.02 J/m², in 0 of 40 bare films that keep their phase. The largest gain was 0.00 J/m², or 0% of their mean surface energy. The records give the forms so found, but a film with no such start may have missed as much. One-shot gaps are wider than self-consistent ones by 10% in TiO2, 32% in CeO2, and within 5% of them in our other compounds that had both."], "members": [{"member": "HfO2", "r²SCAN+rVV10": 4.18, "one-shot HSE06": 5.39, "HSE06": 5.26}, {"member": "ZrO2", "r²SCAN+rVV10": 4.27, "one-shot HSE06": 5.5, "HSE06": 5.37}, {"member": "Hf0.5Zr0.5O2", "r²SCAN+rVV10": 4.08, "one-shot HSE06": 5.3, "HSE06": 5.18}], "agreement": {"margin": 0.05, "all methods": {"on_each_member's_sign": {"agree": 3, "disagree": 0}, "on_each_pair's_order": {"agree": 3, "disagree": 0}}, "one-shot HSE06 against r²SCAN+rVV10": {"on_each_member's_sign": {"agree": 3, "disagree": 0}, "on_each_pair's_order": {"agree": 3, "disagree": 0}, "mean_difference": 1.22, "mean_absolute_difference_as_percent_of_the_mean_size": 29.2, "mean_absolute_difference_in_changes_between_members_as_percent_of_their_mean_size": 10.5}, "HSE06 against r²SCAN+rVV10": {"on_each_member's_sign": {"agree": 3, "disagree": 0}, "on_each_pair's_order": {"agree": 3, "disagree": 0}, "mean_difference": 1.09, "mean_absolute_difference_as_percent_of_the_mean_size": 26.2, "mean_absolute_difference_in_changes_between_members_as_percent_of_their_mean_size": 10.5}}}, {"quantity": "the crystal's ionisation energy through the film's faces, as their mean, in eV", "methods_and_checks": ["Single points, in VASP unless another code is named, on r²SCAN+rVV10 structures that the learned potential PET-MAD searched, at 0 K with static nuclei. One-shot HSE06 is HSE06's energy and levels on r²SCAN+rVV10's orbitals, without self-consistency. The crystals' ionisation energies in HSE06, one-shot or self-consistent, against 9 from photoemission on oxides and GaN: 7% off on average (our mark is 10%), and 3 are too large in size; the changes between them are 71% off (mark 50%), and 24 of 27 go the right way. This missed our marks. A search with twice the effort, from another seed, found a lower form, by over 0.02 J/m², in 0 of 40 bare films that keep their phase. The largest gain was 0.00 J/m², or 0% of their mean surface energy. The records give the forms so found, but a film with no such start may have missed as much. One-shot gaps are wider than self-consistent ones by 10% in TiO2, 32% in CeO2, and within 5% of them in our other compounds that had both."], "members": [{"member": "HfO2", "r²SCAN+rVV10": 7.78, "one-shot HSE06": 8.52, "HSE06": 8.5}, {"member": "ZrO2", "r²SCAN+rVV10": 8.3, "one-shot HSE06": 9.04, "HSE06": 9.07}, {"member": "Hf0.5Zr0.5O2", "r²SCAN+rVV10": 8.03, "one-shot HSE06": 8.77, "HSE06": 8.76}], "agreement": {"margin": 0.05, "all methods": {"on_each_member's_sign": {"agree": 3, "disagree": 0}, "on_each_pair's_order": {"agree": 3, "disagree": 0}}, "one-shot HSE06 against r²SCAN+rVV10": {"on_each_member's_sign": {"agree": 3, "disagree": 0}, "on_each_pair's_order": {"agree": 3, "disagree": 0}, "mean_difference": 0.74, "mean_absolute_difference_as_percent_of_the_mean_size": 9.2, "mean_absolute_difference_in_changes_between_members_as_percent_of_their_mean_size": 0.0}, "HSE06 against r²SCAN+rVV10": {"on_each_member's_sign": {"agree": 3, "disagree": 0}, "on_each_pair's_order": {"agree": 3, "disagree": 0}, "mean_difference": 0.74, "mean_absolute_difference_as_percent_of_the_mean_size": 9.2, "mean_absolute_difference_in_changes_between_members_as_percent_of_their_mean_size": 9.6}}}, {"quantity": "the mean surface stress, in N/m", "methods_and_checks": ["Single points, in VASP unless another code is named, on r²SCAN+rVV10 structures that the learned potential PET-MAD searched, at 0 K with static nuclei. One-shot HSE06 is HSE06's energy and levels on r²SCAN+rVV10's orbitals, without self-consistency. It hasn't been checked against measurements. A search with twice the effort, from another seed, found a lower form, by over 0.02 J/m², in 0 of 40 bare films that keep their phase. The largest gain was 0.00 J/m², or 0% of their mean surface energy. The records give the forms so found, but a film with no such start may have missed as much."], "members": [{"member": "HfO2", "r²SCAN+rVV10": 3.77}, {"member": "ZrO2", "r²SCAN+rVV10": 1.69}, {"member": "Hf0.5Zr0.5O2", "r²SCAN+rVV10": 2.77}]}]}